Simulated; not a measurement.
{"formula": "K2CrS3", "space_group": "C2/c", "property": "effective masses", "method": {"name": "r²SCAN+rVV10 without spin–orbit coupling or phonons, as the bare bands' conductivity masses, averaged over each edge's carriers at 300 K", "program": "The DFT code and BoltzTraP2 26.3.1", "known_error": "We have no test on magnets, whose masses depend strongly on the functional."}, "notes": ["A carrier's mass is the harmonic mean over directions.", "The distance to the next band is the least at one k-point, among the states within 0.1 eV of the edge.", "A density-of-states mass is that of one band with both spins which would hold as many carriers.", "The moments are held in their order, which a real crystal may have lost at 300 K. Another order, even of nearly the same energy, can halve or double a heavy mass.", "Coordinates of k are in the reciprocal axes of the conventional cell.", "The remaining notes are on the crystal's structure and ground state.", "Without a U, the gap in r²SCAN+rVV10 of a compound with moments on an open d shell can be several times too narrow.", "r²SCAN+rVV10 can choose the wrong magnetic order, or give one to a crystal that really has none."], "caution": "Some of these results are doubtful; see the notes after them.", "values": {"electron_mass_mₑ": 2.2, "electron_masses_by_direction_mₑ": {"at 2° from the normal to the ab plane": 1.5, "along b": 1.9, "at 2° from a": 5.7}, "electron_density_of_states_mass_mₑ": 1.9, "effective_density_of_conduction_states_at_300_K_per_cm3": 6.7e+19, "conduction_bottom_at": "Γ", "distance_to_the_next_conduction_band_of_its_spin_eV": 0.0, "distance_to_the_conduction_bottom_of_the_other_spin_eV": 1.09, "hole_mass_mₑ": 2.8, "hole_masses_by_direction_mₑ": {"at 2° from [10−1]": 1.0, "along b": 17, "at 29° from [101]": 26}, "hole_density_of_states_mass_mₑ": 6.6, "effective_density_of_valence_states_at_300_K_per_cm3": 4.3e+20, "valence_top_at": "near k = (0.28, 0.18, 0.28)", "distance_to_the_next_valence_band_of_its_spin_eV": 0.1, "distance_to_the_valence_top_of_the_other_spin_eV": 0.32}, "structure": {"cell": {"a": 11.412, "b": 8.157, "c": 6.474, "beta": 97.42}, "sites": [["K", "8f", 0.1583, 0.1592, 0.1926], ["Cr", "4e", 0, 0.5772, 0.25], ["S", "4e", 0, 0.8435, 0.25], ["S", "8f", 0.1308, 0.4571, 0.488]], "relaxed_in": "r²SCAN+rVV10", "starting_structure": "a calculated one from the Alexandria database"}, "ground_state": {"method": "r²SCAN+rVV10", "program": "dft", "energy_above_hull_meV_per_atom": 61, "magnetic_order": "ferromagnetic", "kind_of_order_is_decided_in_this_method": false}, "notes_on_the_results": {"notes": ["The valence band comes within 0.02 eV of its top at Γ too.", "The gap of these bands, 0.51 eV, is well under HSE06's, 1.17, but HSE06 can overstate the gaps of such compounds, so either may be the nearer.", "The real crystal may be a metal, without these band edges.", "The remaining notes are on the crystal's structure and ground state.", "The magnetic order is undecided, since the lowest states are too close to rank with confidence.", "The gap depends on the order: in r²SCAN+rVV10 and on the same k-points, another state, with opposed spins and no net moment, has a gap that is 0.13 eV wider."]}, "run_times": {"this_property": ["r²SCAN+rVV10 single point with band energies, 6 runs (12 atoms, 144 k-points, spin-polarised): from 8 s (bands at 55 k-points) to 42 s (bands at 320 k-points) on 16 vCPUs, summing to 3.0 min.", "BoltzTraP2, band interpolation and Boltzmann transport (12 atoms, 5 bands, 568 irreducible k-points): 4 s on 4 vCPUs (AMD EPYC).", "Together these used 48 vCPU-minutes."]}}